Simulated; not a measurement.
{"formula": "TlInSe2", "space_group": "I4/mcm", "property": "the elastic constants, and the bulk, shear and Young's moduli", "method": {"name": "small strains, starting from the crystal as relaxed in optB86b-vdW", "program": "VASP 6.6.1", "run_in": "optB86b-vdW", "as_run": ["VASP strained the relaxed crystal, in optB86b-vdW."], "in_general": "The cell is strained slightly along each independent direction, its atoms are relaxed, and the elastic constants are read from the stresses, in the ground state's own method and magnetic order. The moduli are Hill's means for a dense polycrystal at 0 K. They say how a perfect crystal gives at first, and nothing of when it yields or breaks. Our DFT code, VASP or ABINIT gives the forces and stresses, and our own scripts fit the constants to them. Outside our DFT code they also relax the atoms, and they correct VASP's stress for its cutoff."}, "notes": ["VASP strained the relaxed crystal, in optB86b-vdW."], "values": {"bulk_modulus_in_GPa": 30, "shear_modulus_in_GPa": 15, "Young's_modulus_in_GPa": 38}, "structure": {"cell": {"a": 8.063, "c": 6.897}, "sites": [["Tl", "4a", 0, 0, 0.25], ["In", "4b", 0, 0.5, 0.25], ["Se", "8h", 0.1759, 0.6759, 0]], "relaxed_in": "optB86b-vdW", "starting_structure": "a measured one from the Crystallography Open Database"}, "notes_on_the_results": {"notes": ["Elastic constants in GPa (atoms relaxed under strains of about 1%, x along a and y in the plane of a and b): C₁₁ = 45.8, C₁₂ = 18.2, C₁₃ = 16.9, C₃₃ = 76.5, C₄₄ = 13.3, C₆₆ = 12.3.", "A polycrystal, by Hill's mean: bulk modulus 29.6 GPa, shear modulus 15.0 GPa, Young's modulus 38.5 GPa, Poisson's ratio 0.28."]}, "run_times": {"this_calculation": ["The learned potential PET-OMat, finite-difference Hessian to precondition DFT's relaxation, 5 runs (8 atoms): 9 to 10 s each on 4 vCPUs (AMD EPYC), summing to 47 s.", "VASP, optB86b-vdW relaxation in a fixed cell for the elastic constants, 5 runs (8 atoms, 256 k-points): from 2.1 min (2 steps) to 7.2 min (3 steps) on 16 vCPUs, summing to 23 min.", "Together these used 6.1 vCPU-hours."]}}